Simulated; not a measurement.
{"formula": "SrYb2O4", "space_group": "Pnma", "property": "effective masses", "method": {"name": "r²SCAN without spin–orbit coupling or phonons, as the bare bands' conductivity masses, averaged over each edge's carriers at 300 K", "program": "The DFT code and BoltzTraP2 26.3.1"}, "notes": ["A carrier's mass is the harmonic mean over directions.", "The distance to the next band is the least at one k-point, among the states within 0.1 eV of the edge.", "A density-of-states mass is that of one band with both spins which would hold as many carriers.", "Spin–orbit coupling on its heavy atoms can change the masses markedly.", "The moments are held in their order, which a real crystal may have lost at 300 K. Another order, even of nearly the same energy, can halve or double a heavy mass.", "Values are capped at 50 mₑ. A heavier mass is only rough, and the interpolation's noise can make it far too light.", "Coordinates of k are in the reciprocal axes of the conventional cell.", "The remaining notes are on the crystal's structure and ground state.", "r²SCAN binds trivalent Yb too weakly, by about 0.6 eV for each Yb atom beyond its usual error, and divalent YbCl₂ by 0.4, in our tests against measurement. It also puts Yb's filled 4f levels too high, which narrows the gap of a compound of divalent Yb or closes it.", "The ground state's band edges weren't searched for again with spin–orbit coupling, so its gap with that may be too wide. The ground state's two gaps alone don't show whether spin–orbit coupling has inverted the bands.", "Beside the open 4f shell of trivalent Ce, Eu or Yb, the gap in r²SCAN usually opens at the 4f levels, and was 4 to 8 times too narrow in our tests on five oxides.", "With spin–orbit coupling a gap in r²SCAN is usually too narrow, unless the bands are inverted, so it needn't be nearer the real one than the gap without.", "r²SCAN can choose the wrong magnetic order, or give one to a crystal that really has none."], "caution": "Some of these results are doubtful; see the notes after them.", "structure": {"cell": {"a": 9.946, "b": 3.354, "c": 11.777}, "sites": [["Sr", "4c", 0.2464, 0.25, 0.1509], ["Yb", "4c", 0.074, 0.25, 0.3877], ["Yb", "4c", 0.079, 0.25, 0.8912], ["O", "4c", 0.0751, 0.25, 0.5757], ["O", "4c", 0.2909, 0.25, 0.8269], ["O", "4c", 0.3771, 0.25, 0.5196], ["O", "4c", 0.4802, 0.25, 0.2834]], "relaxed_in": "r²SCAN", "starting_structure": "a measured one from the Crystallography Open Database"}, "values": {"electron_mass_mₑ": 28, "electron_masses_by_direction_mₑ": {"along b": 16, "along a": 37, "along c": "over 50"}, "electron_density_of_states_mass_mₑ": 13, "effective_density_of_conduction_states_at_300_K_per_cm3": 1.2e+21, "conduction_bottom_at": "near k = (0, 0.44, 0)", "distance_to_the_next_conduction_band_of_its_spin_eV": 0.0, "distance_to_the_conduction_bottom_of_the_other_spin_eV": 3.04, "hole_mass_mₑ": 3.3, "hole_masses_by_direction_mₑ": {"along b": 1.7, "along c": 4.7, "along a": 9.4}, "hole_density_of_states_mass_mₑ": 2.2, "effective_density_of_valence_states_at_300_K_per_cm3": 8.3e+19, "valence_top_at": "Γ", "distance_to_the_next_valence_band_of_its_spin_eV": 0.0, "distance_to_the_valence_top_of_the_other_spin_eV": 0.51}, "ground_state": {"method": "r²SCAN", "program": "dft", "energy_above_hull_meV_per_atom": 0, "magnetic_order": "ferromagnetic", "kind_of_order_is_decided_in_this_method": false}, "notes_on_the_results": {"notes": ["Electrons, whose edge lies at a point near k = (0, 0.44, 0): 16.5 mₑ along b, 37.0 along a and 50 along c, with a harmonic mean of 27.9. Their density-of-states mass, that of one band with both spins which would hold as many carriers as all their valleys do, is 12.8 mₑ. At the edge's own wavevector, the next band of its spin lies 0.02 eV higher. Among the states within 0.1 eV of the edge, that vertical distance falls to zero. The other spin's edge lies about 3.04 eV higher.", "The gap of these bands, 0.48 eV, is well under HSE06's, 4.54, so their edges may be other states than the real ones, or have other shapes.", "A check of the slopes at some points suggests that the interpolation makes the electrons about 8% too heavy.", "The remaining notes are on the crystal's structure and ground state.", "The magnetic order is undecided, since the lowest states are too close to rank with confidence."], "on_the_method": {"known_error": "We have no test on magnets or on bands as narrow as its electrons' and holes', whose masses depend strongly on the functional, and whose real carriers often hop as small polarons."}}, "run_times": {"this_property": ["r²SCAN single point with band energies, 8 runs (28 atoms, 96 k-points, spin-polarised): from 36 s (bands at 1 k-point) to 1.9 min (bands at 160 k-points) on 16 vCPUs (AMD EPYC), summing to 12 min.", "BoltzTraP2, band interpolation and Boltzmann transport (28 atoms, 20 bands, 246 irreducible k-points): 10 s on 4 vCPUs (AMD EPYC).", "Together these used 3.2 vCPU-hours."]}}